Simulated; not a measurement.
{"formula": "BaSb2Se4", "space_group": "Cmcm", "property": "Mössbauer parameters", "of": {"nucleus": "121Sb"}, "method": {"name": "r²SCAN+rVV10", "program": "dft", "known_error": "In our tests its isomer shifts missed 16 measured ones by 0.5 mm/s on average, and its quadrupole couplings missed 83 measured ones of various elements, three of them Sb's, by 10% in the median."}, "notes": ["The parameters are for atoms at rest. Velocities are for the γ ray of 37.13 keV. The coupling is eQVzz, for the ground level's tabulated quadrupole moment Q of −543 mb (Stone, IAEA, INDC(NDS)-0833, 2021).", "The isomer shift is against InSb, from the density at the nucleus by a straight line that is fitted to the measured shifts of 16 sites. In our tests that line put InSb itself at +0.47 mm/s, and not at zero. How well it ranks similar crystals hasn't been tested.", "Spin–orbit coupling is left out, which can move the gradients at and beside Sb. In our tests it moved some heavy elements' by next to nothing, and Bi's in Bi₂Se₃ by over half.", "The remaining notes are on the crystal's structure and ground state.", "The ground state's two gaps alone don't show whether spin–orbit coupling has inverted the bands.", "With spin–orbit coupling a gap in r²SCAN+rVV10 is usually too narrow, unless the bands are inverted, so it needn't be nearer the real one than the gap without."], "caution": "The crystal's structure or ground state is in some doubt; see the notes after the results.", "values": {"sites": {"Sb": {"isomer_shift_mm_per_s": -7.5, "quadrupole_coupling_mm_per_s": 2.34, "Vzz_1e21_V_per_m2": -5.35, "asymmetry": 0.34, "Vzz_axis": "towards a neighbouring Se"}}}, "structure": {"cell": {"a": 4.198, "b": 13.592, "c": 14.225}, "sites": [["Ba", "4c", 0, 0.1084, 0.25], ["Sb", "8f", 0, 0.3657, 0.0673], ["Se", "4a", 0, 0, 0], ["Se", "4c", 0, 0.4334, 0.25], ["Se", "8f", 0, 0.2676, 0.6121]], "relaxed_in": "r²SCAN+rVV10", "starting_structure": "a calculated one from the Alexandria database"}, "ground_state": {"method": "r²SCAN+rVV10", "program": "dft", "energy_above_hull_meV_per_atom": 77, "magnetic_order": "none"}, "notes_on_the_results": {"notes": ["By Löwdin's projections, Sb's valence shell holds 1.91 s and 2.40 p electrons, of which the p orbital along the axis of Vzz holds 0.81 electrons, and the two across it 0.79 each on average. These counts move charge from anions to cations, so they compare only between sites with like neighbours, and to about 0.03 electron. In our tests an imbalance of under 0.2 electron followed the gradient poorly. In a few test crystals an s electron was worth about −19 mm/s of shift, and a p electron +1.", "The remaining notes are on the crystal's structure and ground state.", "The crystal lies 77 meV per atom above another structure of this formula, a measured one (COD 7222959) in space group P2_1/c.", "In r²SCAN+rVV10, a gap as narrow as this crystal's is often half the real one, or less."]}, "run_times": {"this_property": ["r²SCAN+rVV10 single point with electric field gradients (14 atoms, 96 k-points): 31 s on 4 vCPUs (AMD EPYC).", "r²SCAN+rVV10 single point (14 atoms, 96 k-points): 46 s on 4 vCPUs (AMD EPYC).", "Together these used 5.1 vCPU-minutes."]}}